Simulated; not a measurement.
{"formula": "Ba2MgPt", "space_group": "P3m1", "property": "Bader charges", "method": {"name": "r²SCAN+rVV10, with Bader's analysis of the density", "program": "our DFT code", "known_error": "In our tests on over 100 crystals, our DFT code's and VASP's mean charges of an element differed by 0.01 e in the median, and by about 0.3 e at most, in perchlorates, where our DFT code's match a calculation with all the electrons."}, "notes": ["Sites are numbered by element in the order of the structure's list, and are given only where an element's atoms differ by 0.05 e or more.", "A Bader charge is not an oxidation state: in a salt it's usually smaller, and in an alloy it also counts how the atoms share the space.", "Our own script averages the atoms' charges, and gives any maximum of the density on a bond between two like atoms of a non-metal or metalloid to those atoms.", "Electrons between the atoms, as in an electride, count as an atom's unless the density has a maximum there.", "The values leave out spin–orbit coupling."], "caution": "The crystal's structure or ground state is in some doubt; see the notes after the results.", "values": {"mean_charges_e": {"Ba": 0.74, "Mg": 0.9, "Pt": -2.38}, "charges_of_unlike_sites_e": {"Ba1": 0.51, "Ba2": 0.97}, "mean_basin_volumes_Å3": {"Ba": 48.6, "Mg": 19.1, "Pt": 46.0}}, "structure": {"cell": {"a": 4.557, "c": 9.031}, "sites": [["Ba", "1a", 0, 0, 0], ["Ba", "1b", "1/3", "2/3", 0.4516], ["Mg", "1c", "2/3", "1/3", 0.7184], ["Pt", "1a", 0, 0, 0.6562]], "relaxed_in": "r²SCAN+rVV10", "starting_structure": "a calculated one from the Alexandria database"}, "ground_state": {"method": "r²SCAN+rVV10", "program": "our DFT code", "energy_above_hull_meV_per_atom": 108, "magnetic_order": "none"}, "notes_on_the_results": {"notes": ["The remaining notes are on the crystal's structure and ground state.", "The ground state's bands, in r²SCAN+rVV10, touch or overlap only slightly, and that functional can close a real gap.", "Spin–orbit coupling takes the ground state's density of states at the Fermi level from 0.12 to 0.16 per eV per atom."]}, "run_times": {"this_property": ["Our DFT code, r²SCAN+rVV10 single point with Bader charges (4 atoms, 256 k-points): 22 s on 4 vCPUs (Intel Xeon)."]}}